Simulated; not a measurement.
{"formula": "CaWO4", "space_group": "I4_1/a", "property": "surface energy and band edges", "of": {"face": "(1 0 1)", "termination": "CaO, with O at 0.43 Å beneath it as cut"}, "method": {"name": "r²SCAN on a slab, with HSE06 for the band edges that are marked so", "program": "dft", "known_error": "In our tests on ten faces, ionisation energies were on average 0.4 eV off in HSE06 and 0.8 in r²SCAN, and up to 1.1 and 1.7 too low (MgO), and seven faces' affinities 0.3 and 0.4 eV off on average, and up to 0.9 and 1.2; the surface energy is untested."}, "notes": ["The cut breaks 18.3 Ca–O (2.44 to 2.47 Å) bonds per nm², for the two new faces together.", "The slab is bare and stoichiometric. A learned potential (PET-OMat) chose its cut and starting positions, from which r²SCAN relaxed it, with its middle held. A reconstruction may have been missed.", "The values leave out spin–orbit coupling.", "The remaining notes are on the crystal's structure and ground state.", "In a wide-gap oxide of Ti, V, Nb, Ta, Mo or W, the gap in r²SCAN is typically 0 to 15% below the measured edge of absorption, by our tests."], "structure": {"origin_choice": 2, "cell": {"a": 5.243, "c": 11.341}, "sites": [["Ca", "4a", 0, 0.25, 0.125], ["W", "4b", 0, 0.25, 0.625], ["O", "16f", 0.1535, 0.0087, 0.711]], "relaxed_in": "r²SCAN", "starting_structure": "a calculated one from the Materials Project", "slab": {"atoms": 60, "thickness_A": 23.8, "surface_cell": {"a": 5.24, "b": 6.77, "gamma": 112.8}}}, "values": {"surface_energy_J_per_m2": 0.7, "ionisation_energy_eV": 6.43, "electron_affinity_eV": 1.83, "ionisation_energy_hse06_eV": 7.19, "electron_affinity_hse06_eV": 1.48, "gap_at_face_eV": 4.6, "tensile_surface_stress_averaged_over_directions_N_per_m": 0.0, "outer_atoms_move_out_from_slab_middle_A": {"O": 0.16, "Ca": -0.3}}, "ground_state": {"method": "r²SCAN", "program": "dft", "energy_above_hull_meV_per_atom": 0, "magnetic_order": "none"}, "notes_on_the_results": {"notes": ["Another cut of this face gives 0.87 J/m².", "The remaining notes are on the crystal's structure and ground state.", "The crystal's relaxation began in space group C2/c with 12 atoms in the primitive cell, and ended within 0.03 Å of the higher symmetry of space group I4_1/a.", "An estimate puts this formula's other structure higher. It rests on a stored DFT result in the DFT code's r²SCAN+rVV10, shifted by a fit to the scale of the DFT code's r²SCAN. Only the shift depends on a structure that a learned potential relaxed."]}, "run_times": {"this_property": ["The learned potential PET-OMat, first guess at the structure, which DFT may not use (12 atoms): 7 s on 4 vCPUs (Intel Xeon).", "The learned potential PET-OMat, screening and relaxations of candidate slabs, 3 runs (at most 128 atoms): from 1.7 min (1 face) to 11 min (12 faces) on 16 vCPUs (AMD EPYC), summing to 15 min.", "r²SCAN relaxation in a fixed cell, 8 runs (cell with vacuum): from 24 s (24 atoms, 16 k-points, 7 steps) to 2.3 min (60 atoms, 12 k-points, 5 steps) on 16 vCPUs, summing to 11 min.", "r²SCAN single point, 7 runs: from 5 s (12 atoms, 80 k-points) to 22 s (36 atoms, 6 k-points, cell with vacuum) on 4 vCPUs (AMD EPYC), summing to 81 s.", "r²SCAN single point, 8 runs (cell with vacuum): from 10 s (48 atoms, 4 k-points) to 91 s (60 atoms, 12 k-points) on 16 vCPUs, summing to 4.2 min.", "r²SCAN single point with band energies, 4 runs (cell with vacuum): from 21 s (36 atoms, 16 k-points, bands at 38 k-points) to 1.8 min (72 atoms, 9 k-points, bands at 20 k-points) on 16 vCPUs (AMD EPYC), summing to 4.8 min.", "r²SCAN single point with band energies, 2 runs (12 atoms, bands at 1 k-point): 2 s (32 k-points) and 3 s (4×4×4 k-mesh) on 4 vCPUs (AMD EPYC).", "HSE06 single point with band energies (12 atoms, 32 k-points, bands at 1 k-point): 18 s on 16 vCPUs (AMD EPYC).", "HSE06 single point, 4 runs (cell with vacuum): from 91 s (24 atoms, 9 k-points) to 8.8 min (48 atoms, 4 k-points) on 16 vCPUs, summing to 17 min.", "Together these used 14 vCPU-hours.", "These runs were for 4 cuts of its faces together."]}}